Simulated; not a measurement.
{"series": "Capture at the levels of F_C–V_Si in 4H-SiC", "what_changes": "the charge", "about": "These values are gathered from the members' own records, and the series may have further members that aren't given here. A pair of members is compared in the methods that have both. The methods disagree on it if two put it in opposite orders, each by more than any stated margin, and it's otherwise too close to tell if one is within that margin. Signs are counted likewise. A percentage is null where the mean size is within the margin. Agreement between methods doesn't show that they're right.", "quantities": [{"quantity": "the level above the valence band, in eV", "methods_and_checks": ["DFT, in supercells of 120 to 224 sites, with the screened hybrid HSE06, r²SCAN with 1/ε∞ of exact exchange (DD-r²SCAN), the middle-range hybrid HISS and plain r²SCAN. Each has its own band edges and its own curves, along the line between the two charges' minima. A small v is a vacancy. HSE06's levels passed their lab check, missing 55 measured ones, mostly in Si, Ge and GaN, by 0.13 eV on average (10% of the gap), while HISS's and r²SCAN's failed it. HSE06's differences within a host missed by 0.14 eV, nearly their own mean size, its only three in oxides were about 0.4 eV too shallow, and no gate oxide or silicon nitride was checked."], "members": [{"member": "(+2/+1)", "note": "It lies on the hexagonal site of C and the quasi-cubic site of Si. +1 is never the stable charge. Its own record has further notes.", "HSE06": 1.57, "DD-r²SCAN": 1.64, "HISS": 1.88, "r²SCAN": 1.1}, {"member": "(0/-1)", "note": "It lies on the hexagonal site of Si and the quasi-cubic site of C.", "HSE06": 2.54, "DD-r²SCAN": 2.69, "HISS": 2.85, "r²SCAN": 2.19}], "agreement": {"margin": 0.03, "all methods": {"on_each_member's_sign": {"agree": 2, "disagree": 0}, "on_each_pair's_order": {"agree": 1, "disagree": 0}}, "DD-r²SCAN against HSE06": {"on_each_member's_sign": {"agree": 2, "disagree": 0}, "on_each_pair's_order": {"agree": 1, "disagree": 0}, "mean_difference": 0.11, "mean_absolute_difference_as_percent_of_the_mean_size": 5.4, "mean_absolute_difference_in_changes_between_members_as_percent_of_their_mean_size": 8.2}, "HISS against HSE06": {"on_each_member's_sign": {"agree": 2, "disagree": 0}, "on_each_pair's_order": {"agree": 1, "disagree": 0}, "mean_difference": 0.31, "mean_absolute_difference_as_percent_of_the_mean_size": 15.1, "mean_absolute_difference_in_changes_between_members_as_percent_of_their_mean_size": 0.0}, "r²SCAN against HSE06": {"on_each_member's_sign": {"agree": 2, "disagree": 0}, "on_each_pair's_order": {"agree": 1, "disagree": 0}, "mean_difference": -0.41, "mean_absolute_difference_as_percent_of_the_mean_size": 20.0, "mean_absolute_difference_in_changes_between_members_as_percent_of_their_mean_size": 12.4}}}, {"quantity": "the mean of the two charges' relaxation energies, in eV", "methods_and_checks": ["DFT, in supercells of 120 to 224 sites, with the screened hybrid HSE06, r²SCAN with 1/ε∞ of exact exchange (DD-r²SCAN), the middle-range hybrid HISS and plain r²SCAN. Each has its own band edges and its own curves, along the line between the two charges' minima. A small v is a vacancy. These missed their lab check: 20 in HSE06, mostly in GaN, were too large by 0.17 eV on average (53% of their mean), as an offset and not a factor, though changes within a host were good to 28%."], "members": [{"member": "(+2/+1)", "note": "It lies on the hexagonal site of C and the quasi-cubic site of Si. +1 is never the stable charge. Its own record has further notes. In HSE06, DD-r²SCAN and HISS F_C–V_Si(+2) changes its electronic state on the way to the valence band, probably as its remaining electron hops to the carrier's atom.", "HSE06": 0.73, "DD-r²SCAN": 0.79, "HISS": 0.88, "r²SCAN": 0.64}, {"member": "(0/-1)", "note": "It lies on the hexagonal site of Si and the quasi-cubic site of C.", "HSE06": 0.54, "DD-r²SCAN": 0.55, "HISS": 0.63, "r²SCAN": 0.44}], "agreement": {"margin": 0.03, "all methods": {"on_each_member's_sign": {"agree": 2, "disagree": 0}, "on_each_pair's_order": {"agree": 1, "disagree": 0}}, "DD-r²SCAN against HSE06": {"on_each_member's_sign": {"agree": 2, "disagree": 0}, "on_each_pair's_order": {"agree": 1, "disagree": 0}, "mean_difference": 0.035, "mean_absolute_difference_as_percent_of_the_mean_size": 5.5, "mean_absolute_difference_in_changes_between_members_as_percent_of_their_mean_size": 26.3}, "HISS against HSE06": {"on_each_member's_sign": {"agree": 2, "disagree": 0}, "on_each_pair's_order": {"agree": 1, "disagree": 0}, "mean_difference": 0.12, "mean_absolute_difference_as_percent_of_the_mean_size": 18.9, "mean_absolute_difference_in_changes_between_members_as_percent_of_their_mean_size": 31.6}, "r²SCAN against HSE06": {"on_each_member's_sign": {"agree": 2, "disagree": 0}, "on_each_pair's_order": {"agree": 1, "disagree": 0}, "mean_difference": -0.095, "mean_absolute_difference_as_percent_of_the_mean_size": 15.0, "mean_absolute_difference_in_changes_between_members_as_percent_of_their_mean_size": 5.3}}}]}